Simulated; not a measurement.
{"formula": "NiGaF6", "space_group": "R-3", "property": "electronic permittivity and Born charges", "method": {"name": "HSE06 perturbation theory, with the ions held, on the structure from r²SCAN+U (U = 2.4 eV on Ni)", "program": "dft", "known_error": "In our tests of HSE06 on 15 magnetic insulators, beside four in which it gave no value or didn't finish, the electronic permittivity was typically 6% from the measured one, and no crystal's mean error was much over 10%, except in two compounds of Eu, whose values were 20 and 51% too high."}, "notes": ["The remaining notes are on the crystal's structure and ground state.", "In our tests on five chlorides and bromides, the gap in r²SCAN with a U was up to 1.5 eV too narrow. We have tested no fluoride, whose gap may be several eV too narrow.", "r²SCAN+U can choose the wrong magnetic order, or give one to a crystal that really has none."], "caution": "Some of these results are doubtful; see the notes after them.", "values": {"electronic_permittivity": null, "refractive_index": null, "principal_refractive_indices": null, "birefringence": null, "reflectance_below_the_gap": null, "electronic_polarisability_Å3_per_formula_unit": null, "electronic_permittivity_tensor": null, "born_charges_e": null}, "structure": {"cell": {"a": 4.913, "c": 13.057}, "sites": [["Ni", "3a", 0, 0, 0], ["Ga", "3b", 0, 0, 0.5], ["F", "18f", -0.0007, 0.3722, 0.7502]], "relaxed_in": "r²SCAN+U (U = 2.4 eV on Ni)", "starting_structure": "a calculated one, made by putting other elements into a structure from the Materials Project or the Crystallography Open Database and relaxing it with the learned potential PET-OMat"}, "ground_state": {"method": "r²SCAN+U", "program": "dft", "energy_above_hull_meV_per_atom": 31, "magnetic_order": "antiferromagnetic"}, "notes_on_the_results": {"notes": ["No permittivity is given. In HSE06 this magnet came out with no gap, or almost none. Its states weren't searched in that functional, so that needn't be the lowest."]}, "run_times": {"this_property": ["HSE06 single point (16 atoms, 32 k-points, spin-polarised): 2.5 min on 16 vCPUs (Intel Xeon)."]}}